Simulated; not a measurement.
{"formula": "Ba8ZnIn2", "space_group": "C2/m", "property": "relaxed structure and formation energy", "method": {"name": "r²SCAN", "program": "dft", "known_error": "On alloys and other crystals with few anions or none in our tests, it missed measured formation enthalpies by 0.05 eV per atom and volumes by 1.5% on average. Its competing phases and elements may have used one too. Put on one zero, their energies agreed within 0.13 meV per atom in nine of ten, but about one magnetic run in fifty ended in another state."}, "notes": ["A learned potential took the relaxation's first steps, and DFT finished it. No distortion of lower symmetry was looked for, except any that an order of spins or orbitals brings, so the crystal may be unstable against one.", "The hull is built from a list of measured and predicted phases of these elements, in the same method. Most of those were relaxed by a learned potential and then loosely by DFT, which in a few left the potential's cell as it was.", "The states at the Fermi level are averaged over about 0.1 eV.", "A label such as Ba1 counts that element's sites, in the structure's order.", "The formation energy is relative to bcc Ba, hcp Zn and tetragonal In.", "Our list of phases has no other structure of this formula, so none was compared.", "r²SCAN can give a metal moments that are too large, or that the real one lacks, and can choose the wrong order."], "caution": "Some of these results are doubtful; see the notes after them.", "structure": {"cell": {"a": 21.419, "b": 6.013, "c": 8.287, "beta": 108.2}, "sites": [["Ba", "4i", 0.0984, 0, 0.4311], ["Ba", "4i", 0.1606, 0, 0.9548], ["Ba", "4i", 0.2933, 0, 0.7021], ["Ba", "4i", 0.4718, 0, 0.2077], ["Zn", "2a", 0, 0, 0], ["In", "4i", 0.3163, 0, 0.2976]], "relaxed_in": "r²SCAN", "before_relaxation": {"source": "a calculated one from the Alexandria database", "space_group": "C2/m", "cell": {"a": 21.37, "b": 6.053, "c": 8.294, "beta": 107.87}, "sites": [["Ba", "4i", 0.0974, 0, 0.4356], ["Ba", "4i", 0.1605, 0, 0.9567], ["Ba", "4i", 0.295, 0, 0.7011], ["Ba", "4i", 0.4713, 0, 0.2083], ["Zn", "2a", 0, 0, 0], ["In", "4i", 0.3152, 0, 0.2928]]}}, "values": {"formation_energy_eV_per_atom": -0.282, "energy_above_hull_meV_per_atom": 13, "cohesive_energy_eV_per_atom": 2.33, "band_gap_eV": 0.0, "states_at_fermi_level_per_eV_per_atom": 0.6, "unenhanced_sommerfeld_coefficient_mJ_per_K2_per_mol_of_atoms": 1.41, "density_g_per_cm3": 4.57, "volume_Å3_per_atom": 46.08, "magnetic_order": "antiferromagnetic", "kind_of_order_is_decided_in_this_method": false, "net_moment_μB_per_formula_unit": 0.0, "dimensions_of_bonding": 3, "is_polar": false, "nearest_neighbours_Å": {"Ba–In": 3.54, "Ba–Zn": 3.54}, "neighbours": {"Ba1": "1 Zn at 3.54 Å, 2 In at 3.86 Å and 7 Ba at 4.08 to 4.54 Å", "Ba2": "1 Zn at 3.57 Å, 3 In (1 at 3.64 and 2 at 3.78 Å) and 7 Ba at 4.02 to 4.54 Å", "Ba3": "3 In (1 at 3.54 and 2 at 3.82 Å) and 6 Ba at 4.02 to 4.15 Å", "Ba4": "2 Zn at 3.61 Å, 1 In at 3.63 Å and 10 Ba (5 at 3.99 to 4.09 and 5 at 4.61 to 4.85 Å)", "Zn": "8 Ba (2 at 3.54, 2 at 3.57 and 4 at 3.61 Å) [cube]", "In": "9 Ba at 3.54 to 3.86 Å"}, "lowest_mixture_of_other_formulas": [{"formula": "Ba28In11", "space_group": "Imm2", "share_of_atoms": 0.645, "formation_energy_eV_per_atom": -0.395, "structure_is_by_analogy": true}, {"formula": "Ba2Zn", "space_group": "I4/mmm", "share_of_atoms": 0.273, "formation_energy_eV_per_atom": -0.149, "structure_is_from": "the Materials Project"}, {"formula": "Ba", "share_of_atoms": 0.083}], "energy_above_that_mixture_meV_per_atom": 13}, "notes_on_the_results": {"notes": ["The relaxed crystal is itself among the listed phases, one from Alexandria.", "The magnetic order is undecided, since the lowest states are too close to rank with confidence."]}, "run_times": {"relaxation_and_ground_state": ["The learned potential PET-MAD, first guess at the structure, which DFT may not use (11 atoms): 16 s on 4 vCPUs (AMD EPYC).", "r²SCAN single point (11 atoms, 24 k-points, spin-polarised): 38 s on 4 vCPUs (AMD EPYC).", "r²SCAN single point, 12 runs (light settings): from 10 s (11 atoms, 120 k-points) to 4.8 min (44 atoms, 36 k-points, spin-polarised) on 16 vCPUs (AMD EPYC), summing to 13 min.", "r²SCAN relaxation, 3 runs (spin-polarised): from 48 s (11 atoms, 80 k-points, 6 steps) to 2.1 min (22 atoms, 100 k-points, 3 steps) on 16 vCPUs (AMD EPYC), summing to 3.9 min.", "r²SCAN single point with band energies (22 atoms, 100 k-points, bands at 92 k-points, spin-polarised): 3.2 min on 16 vCPUs (AMD EPYC).", "Together these used 5.4 vCPU-hours."]}}